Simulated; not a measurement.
{"film": "amorphous Ga–Zn oxide (Ga:Zn = 1:1)", "defect": "an oxygen vacancy", "method": "Plane-wave PAW DFT in VASP 6.6.1, with the potentials In_d, Ga_d_GW, Zn, O and H, at 450 eV, in a periodic amorphous cell of about 72 metal atoms, made self-consistent at the one k-point (¼, ¼, ¼). Each run begins with a rough one in PBEsol, which in a charged cell gives a BRMIX warning, as it starts from neutral atoms. Every run is a single point at a structure that r²SCAN relaxed in our DFT code, in a cell that a learned potential had quenched. A defect's structure is a minimum from a search about one site. It needn't be the lowest there, nor its charge the stable one. The cell has one defect for about 100 O, and a uniform background cancels any charge. Its O are matched to the perfect film's by the least movement, which also names any vacant site, and a distance from the defect is from the nearest of that site and its H. r²SCAN and LAK are meta-GGAs, and HSE06 is a screened hybrid. A shift is a core electron's binding energy, as XPS sees it, less its element's mean in the perfect cell. An initial-state shift has no hole, and is that of the depth of r²SCAN's 1s level, for the metals too. A shift with the hole comes from the cost in total energy of taking an electron from one atom's O 1s, In 3d, Ga 2p or Zn 2p shell and out of the cell, while the valence electrons relax, without spin, and the atoms and the other core electrons are held. That cost less the 1s level's depth is set against its mean over eight O, or two atoms of that metal, drawn at random from the perfect cell, and the difference is added to the initial-state shift. A defect's cell is aligned with the perfect one on the levels of the half of the atoms that lie furthest from the defect. The atoms described are any hydroxyl's O, the nearest metal to any H on metal and, where electrons are trapped, the nearby metal or pair of metals whose spheres gain most s electrons in r²SCAN. Beside an H, those must also match the metals that hold the electrons in our DFT code. If that leaves no O or no metal, the most changed one is added, which is that within 4 Å whose 1s level the defect moves most, up or down. In, Ga and Zn count as bonded to O within 2.65, 2.35 and 2.5 Å, and to H within 2.45, 2.2 and 2.25, and H to O within 1.3.", "film's_making": "The film is modelled by 8 cubic, periodic and stoichiometric cells of 162 atoms, with no surface and no hydrogen of their own. A learned potential cooled each from a melt, at 10 K/ps from 1,900 to 700 K, at no pressure. r²SCAN relaxed the cells to zero pressure, though a cube keeps a shear stress of about 1 GPa, and aged them: it put a vacancy (neutral, and +2) or a proton at each O, or a hydride beside each metal atom, relaxed, undid that and relaxed again, and kept any form that was over 0.04 eV lower with no O–O or metal–metal bond. A wider search can still find lower ones. A sputtered or ALD film isn't made so, and its structure may differ.", "known_errors": "An initial-state shift can have the wrong sign beside a defect: in our first 450 or so defects, r²SCAN's hole added 0.4 to 1.0 eV at a hydroxyl, and took 0.3 to 1.0 eV from a metal with trapped electrons, 0.2 ± 0.1 from a hydride's metal and 0.1 ± 0.2 from an O beside a vacancy. Beside a charged defect that was alone, with no free carriers, the shifts would be roughly 0.2 eV higher for each positive charge and lower for each negative one, which can be 100% of them, and that isn't added. The few drawn atoms leave the zero of the shifts with a hole unsure by about 0.04 eV, or 8% of a shift of 0.5 eV. In five defects' cells, a cutoff of 600 eV or four k-points moved r²SCAN's shifts by at most 0.01 eV, or 2% of their mean size. Between gases, such shifts were within about 5% of those of PySCF with all electrons, though each metal had only two or three gases. No larger cell was tried, and no second code has repeated a film.", "lab_check": "Against hydroxyls' measured O 1s shifts in eight crystalline hydroxides and oxyhydroxides, r²SCAN's were 14% (0.16 eV) off on average, mostly too small, which passes our bar of 25%. LAK's and HSE06's were 12% off. In amorphous InGaZnO₄, ZnGa₂O₄ and ZnAl₂O₄, seven separations of O 1s from a metal's line, less the same in that metal's own oxide, were 92% (0.23 eV) off in r²SCAN, which misses that bar, though the sources themselves scatter by 0.1 to 0.3 eV. The shifts of metal–metal bonds in GaSe and InSe had the right sign and were 33% too small, but are too few for a test. No shift at a vacancy or a hydride was checked.", "series": "XPS shifts: oxygen vacancies in amorphous Ga–Zn oxide (Ga:Zn = 1:1)", "cell": {"name": "cell 3, site 128", "atoms_with_no_defect": "Ga36 Zn36 O90", "side_Å": 12.71, "film's_density_g/cm³": 5.17}, "charge": "0", "metals_about_the_vacant_site_in_the_perfect_film": "GaZn3", "atoms_within_4_Å_of_the_defect_or_described_below,_by_their_numbers_in_this_cell,_xyz_in_Å": "the vacant site: 0.00 0.00 0.00; Zn 66: -0.99 -0.48 -1.10; Zn 37: -0.62 -0.29 1.49; Zn 44: -0.31 1.86 0.16; Ga 4: 1.77 -1.24 0.12; O 75: 2.30 0.52 0.87; O 118: 0.42 -1.89 2.06; O 130: 2.50 -0.41 -1.43; O 135: -2.52 -0.55 1.46; O 124: 1.17 -2.72 -0.75; O 101: -0.92 -2.01 -2.23; O 100: -0.05 0.74 3.11; O 158: -0.10 2.81 -1.53; O 150: -2.91 0.30 -1.33; O 90: -2.11 2.31 0.77; Ga 6: 1.61 1.32 2.48; Ga 32: -3.17 0.85 0.46; O 132: 0.59 2.86 1.62; Ga 28: 3.13 1.35 -0.76; O 134: 0.61 0.45 -3.50; Ga 5: 0.77 2.21 -3.02; Ga 26: 2.10 -0.57 -3.22; O 149: 3.19 -2.07 1.00", "atoms": [{"line": "O 1s of atom 100", "is": "the most changed O within 4 Å", "neighbours_(and_how_many_O_each_metal_has)": "Ga at 1.87 Å (5 O), Zn at 1.93 Å (4 O), Zn at 2.00 Å (3 O)", "from_the_defect_Å": 3.2, "in_the_perfect_film": "Ga at 1.91 Å (5 O), Zn at 1.96 Å (4 O), Zn at 1.97 Å (4 O), Zn at 2.29 Å (4 O)", "moved_from_there_Å": 0.3, "initial-state_shift_in_r²SCAN_eV": -0.22, "of_which_the_change_from_the_perfect_film_eV": -0.38, "shift_with_the_hole_eV": {"r²SCAN": -0.56, "LAK": -0.57, "HSE06": -0.58}}, {"line": "Zn 2p of atom 66", "is": "a metal with a share of the trapped electrons", "neighbours": "O at 1.90 and 2.09 Å; nearest metal Zn at 2.62 Å", "from_the_defect_Å": 1.56, "in_the_perfect_film": "O at 1.84, 1.90 and 1.97 Å; nearest metal Ga at 3.05 Å", "moved_from_there_Å": 0.33, "s_electrons_gained_in_r²SCAN": 0.06, "initial-state_shift_in_r²SCAN_eV": 1.2, "of_which_the_change_from_the_perfect_film_eV": 0.58, "shift_with_the_hole_eV": {"r²SCAN": 0.54, "LAK": 0.55, "HSE06": 0.52}}, {"line": "Zn 2p of atom 37", "is": "a metal with a share of the trapped electrons", "neighbours": "O at 1.92, 1.99 and 2.00 Å; nearest metal Zn at 2.55 Å", "from_the_defect_Å": 1.64, "in_the_perfect_film": "O at 1.89, 1.96, 1.97 and 2.03 Å; nearest metal Zn at 2.87 Å", "moved_from_there_Å": 0.42, "s_electrons_gained_in_r²SCAN": 0.05, "initial-state_shift_in_r²SCAN_eV": 0.78, "of_which_the_change_from_the_perfect_film_eV": 0.74, "shift_with_the_hole_eV": {"r²SCAN": 0.09, "LAK": 0.05, "HSE06": 0.03}}], "other_atoms_within_4_Å": {"columns": "the atom (and its neighbours), its distance from the defect in Å, its initial-state shift in r²SCAN, and the change in that from the perfect film, in eV", "rows": ["Zn 44 (3 O, was 4 O) 1.89 0.64 0.74", "Ga 4 (4 O, was 5 O) 2.16 0.12 0.39", "O 75 (Ga3Zn) 2.51 0.41 0.29", "O 118 (GaZn2) 2.83 0.37 0.23", "O 130 (Ga3Zn) 2.91 -0.03 0.12", "O 135 (GaZn2) 2.97 -0.30 -0.09", "O 124 (Ga2Zn) 3.05 -0.63 0.21", "O 101 (GaZn2) 3.14 -0.43 -0.04", "O 158 (Ga2Zn) 3.20 0.23 0.04", "O 150 (Ga2Zn2) 3.21 0.24 -0.23", "O 90 (Ga2Zn) 3.23 -0.46 -0.14", "Ga 6 (5 O) 3.24 -0.14 -0.05", "Ga 32 (4 O) 3.31 -0.37 -0.08", "O 132 (GaZn3) 3.33 -0.23 0.10", "Ga 28 (5 O) 3.50 0.09 0.11", "O 134 (Ga2Zn) 3.58 0.14 -0.10", "Ga 5 (4 O) 3.82 -0.19 0.01", "Ga 26 (4 O) 3.89 0.23 -0.06", "O 149 (Ga2Zn) 3.93 -0.18 0.11"]}, "initial-state_shifts_in_r²SCAN_of_the_cell's_89_O": {"mean_change_from_the_perfect_film_of_the_13_within_4_Å_eV": 0.01, "greatest_eV": {"here": 1.1, "at_the_same_sites_in_the_perfect_film": 1.06}, "number_over_+0.8_eV": {"here": 4, "at_the_same_sites_in_the_perfect_film": 5}}, "mean_seconds_for_one_hole_on_16_vCPUs,_with_the_last_two_starting_from_r²SCAN's_orbitals": {"the start in PBEsol": 230, "r²SCAN": 286, "LAK": 272, "HSE06": 2506}, "run_times": ["r²SCAN ground state, with core levels and field gradients, in VASP, 2 runs (161 to 162 atoms): 385 to 554 s each on 16 vCPUs (Intel Xeon).", "single points with a core hole in r²SCAN, then LAK, then HSE06, in VASP, 3 runs (161 atoms): 3,012 to 3,662 s each on 16 vCPUs (AMD EPYC, Intel Xeon).", "LAK ground state, with core levels and field gradients, in VASP (161 atoms): 1,051 s on 16 vCPUs (AMD EPYC).", "HSE06 ground state, with core levels and field gradients, in VASP (161 atoms): 2,964 s on 16 vCPUs (AMD EPYC)."]}